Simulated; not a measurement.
{"formula": "MgAu3Zn2", "space_group": "P4/mmm", "property": "optical response and colour of a metal", "method": {"name": "r²SCAN", "program": "dft", "known_error": "In our tests on 21 metals, its reflectance near 633 nm missed the measured one by 4 percentage points in the median, but by 19 to 28 in copper, TiN and AuAl₂, and in an earlier test by 38 in VN."}, "notes": ["The spectrum is that of independent particles, without local fields or spin–orbit coupling. The free electrons' damping isn't calculated, but taken as 0.1 eV. The transitions between bands are smeared by 0.1 eV, and their lifetimes, which would smooth peaks and dips, are left out.", "A reflectance is a flat surface's at normal incidence, and the colour is that of its mirror reflection in daylight. They and ε are means over polarisations. The film is free-standing and has that mean ε, and the sunlight is AM1.5G. The sphere is far smaller than the wavelength, and a value for a range is a mean over photon energy. The dip is the lowest clear local minimum from 390 to 750 nm, and its place is only rough.", "r²SCAN puts the filled d bands of Au too high, so any transitions from them begin too low, in a true metal by some tenths of an eV.", "The lowest plasmon is taken as the first energy at which ε₁ rises through zero with an ε₂ under 2, or under 5 if that zero is sharp."], "values": {"unscreened_plasma_energy_of_free_electrons_eV": 8.47, "least_unscreened_plasma_energy_over_polarisations_eV": 7.4, "polarisation_of_plasmon_and_onset": "across c", "lowest_plasmon_eV": null, "interband_onset_eV": null, "reflectance_percent": {"450 nm": 83, "550 nm": 76, "633 nm": 72, "650 nm": 71}, "permittivity_at_633_nm": {"ε1": -16, "ε2": 22}, "dip_in_reflectance": {"wavelength_nm": 660, "reflectance_percent": 71}, "interband_ε2": {"0.5 eV": 35, "0.75 eV": 52, "1 eV": 30, "1.25 eV": 17, "1.5 eV": 14, "2 eV": 21, "3 eV": 4.4, "5 eV": 3.5}, "plasmonic_quality_−ε1/ε2_at_633_nm": 0.74, "colour_CIELAB": {"L*": 90, "a*": -2, "b*": -5, "C*": 5}, "sunlight_absorbed_by_an_opaque_piece_percent": 18, "daylight_through_a_10_nm_film_percent": 17, "width_of_hyperbolic_range_eV": 0.0, "absorption_of_a_small_sphere_in_water_um2_per_um3": {"400 to 700 nm": 9.6, "700 to 1350 nm": 2.5}, "mean_interband_ε2_from_800_to_2500_nm": 30}, "structure": {"cell": {"a": 3.208, "c": 9.458}, "sites": [["Mg", "1a", 0, 0, 0], ["Au", "1d", 0.5, 0.5, 0.5], ["Au", "2h", 0.5, 0.5, 0.1787], ["Zn", "2g", 0, 0, 0.3383]], "relaxed_in": "r²SCAN", "starting_structure": "a calculated one from the Alexandria database"}, "ground_state": {"method": "r²SCAN", "program": "dft", "energy_above_hull_meV_per_atom": 7, "magnetic_order": "none"}, "notes_on_the_results": {"notes": ["The free electrons' plasma energy is 8.47 eV (9.0 across c and 7.4 along c). The plasmon is given for light polarised across c, where the crystal conducts best. That polarisation's ε₁ first rises through zero at 7.20 eV, but with an ε₂ of 2.9 that is too damped to count as a plasmon. With such a loss a zero counts only if its width is under a fifth of its energy, and this one's width is more than that energy. That polarisation has no plasmon up to 21 eV.", "Up to 8 eV, the mean ε₂ of the transitions between bands has local peaks of 21 at 2.0 eV and 3.7 at 5.2 eV. For light polarised across c, the ε₂ of the transitions between bands is already over 1 at 0.3 eV, the lowest energy that is looked at, so no onset is given.", "At 633 nm, depending on the polarisation, it reflects 71% across c and 73% along c, a contrast of 3 points by the unrounded values.", "Between 0.5 and 5 eV, a small sphere of it in water absorbs with its most prominent peak at 4.16 eV, where its cross-section for each volume is 149 μm² per μm³ and ε is −3.4 + 3.0i for the polarisation that absorbs most. The sphere's plasmon needs ε₁ near −3.5 and a small ε₂.", "From 6.94 eV to 7.20 eV, ε₁ is negative for one polarisation and positive for another. But to count as hyperbolic it has to be larger in size than ε₂ in both, and no such range is 0.05 eV wide. Within that stretch it comes nearest at 7.11 eV, where ε is −0.07 + 2.9i across c and 0.08 + 2.9i along c."]}, "run_times": {"this_property": ["r²SCAN single point with independent-particle optics (6 atoms, 588 k-points, 147-point k-mesh for the optics, 77 bands, k·p interpolation between the k-points): 55 s on 4 vCPUs (AMD EPYC)."]}}